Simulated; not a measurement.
{"material": "amorphous SiO₂/largely crystalline HfO₂ with an oxide layer of 75% Li and 25% Ga", "family": "dipole layers between amorphous silica and largely crystalline hafnia", "design": {"dopant": "Li", "codopant": "Ga", "share": 25}, "added_cations_1e14_per_cm2": {"Ga": 1.81, "Li": 5.44}, "method": "Learned potentials made this structure. NEP89 quenched the two films, and PET-MAD relaxed them, and then, with every mass set to 25 u, melted the middle of the stack at 5000 K, held it at 3200 K for 4.5 ps, cooled it to 1400 K in 9 ps and then to 100 K, and relaxed it. r²SCAN at 500 eV (PAW, Γ point, dipole correction) then relaxed it for up to 12 steps, towards 0.12 eV/Å. Atoms tagged 0 stayed where the potentials put them, and those tagged 2 moved as one body. The undoped stacks' and crystalline oxides' values were calculated beforehand in the DFT code, with the same PAW files. A threshold shift is the vacuum step of a blank, which is the same stack with a layer of HfO₂, less this stack's.", "check_against_measurements": "This method missed its check: for six elements, differences between mean shifts were 0.32 V off, where 0.25 was allowed and predicting no change gives 0.44. That supports a large change's direction, and not its size. The other quantities are unchecked. No measured shift was compared for Ga. No measured shift was compared for Li.", "limits": "There is no silicon channel, gate metal or fixed charge, and the layer was put at the interface by hand. The potentials have no explicit long-range electrostatics. PET-MAD's energies favour large dipoles more than r²SCAN's do, so it probably exaggerates differences between layers. The slab's free faces can set its gap. The melt's height is fixed by an assumed volume for each oxide, which the added thickness mostly repeats.", "note": "This is one small glass. Its step scatters from glass to glass by 0.6 to 1.2 V, depending on the layer, so only the mean of many is a prediction. A state's shares are as the DFT code divides it among the atoms, and another division would give other shares.", "zero_of_the_shifts": "The blank only adds HfO₂ to HfO₂, which should shift nothing, yet its vacuum step lies 0.26 ± 0.05 V from that of the stack with no layer, for an unknown cause. So the zero of these shifts is unsure by about that much, and those from the blank were mostly more negative than the measured ones.", "threshold_shift_of_all_cells_V": {"mean": -0.715, "standard_error": 0.075, "cells": 126, "mean_from_the_stack_with_no_layer": -0.449}, "r2SCAN": {"vacuum_step_hafnia_less_silica_eV": -2.589, "slab_gap_eV": 2.006, "highest_filled_state_shares": {"Si": 0.06, "O": 0.93, "Hf": 0.0, "Li": 0.0, "Ga": 0.0}, "lowest_empty_state_shares": {"Si": 0.0, "O": 0.45, "Hf": 0.52, "Li": 0.02, "Ga": 0.01}, "threshold_shift_V": 1.061, "largest_force_left_eV_per_angstrom": 0.103, "dopants": {"Ga": {"effective_coordination_number": 3.92, "oxygen_bond_angstrom": 1.836, "share_of_its_oxygens_on_Si": 0.88, "share_of_its_oxygens_on_Hf": 0.25}, "Li": {"effective_coordination_number": 3.39, "oxygen_bond_angstrom": 1.967, "share_of_its_oxygens_on_Si": 0.71, "share_of_its_oxygens_on_Hf": 0.38}}, "Si_O_Si_bridges": 40, "oxygens_on_one_Si": 16, "O_O_bonds": 0}, "structure_from_the_learned_potentials": {"cell_angstrom": [10.5, 10.5, 28.0], "elements": "Si O O O O O O O O O Si O Si O O Si Si Si O O O O Si O O O O O Si O O Si O O O Si Si O O O O O O O O Si O Si O O Si Si Si O Si Si Si Si O O Si O O Si O O O Si O O Si O O O Hf Hf Hf O O Hf Hf O O O O Hf O O O Hf O O Hf O O O Hf O O Hf Hf Hf O Hf O O O O Hf O Hf O O O Hf Hf O O O O Hf O Hf O Hf O O O O Hf O O O O O O O Hf O O O O Hf Hf O Li Li O Li Li Li O O Ga O O Ga Li", "tags": "10111111100010110000100100100100111111000100100010111111100011001100011121121111111122221112121212122121122122222111212221212212122211211121122211111111111111", "positions_angstrom": [[8.255, 7.239, 12.708], [1.604, 3.578, 8.723], [9.121, 1.543, 9.733], [0.468, 2.91, 11.013], [6.802, 4.279, 13.983], [8.074, 9.659, 9.926], [9.173, 5.002, 15.159], [4.376, 6.004, 10.904], [5.438, 9.533, 10.664], [5.848, 6.997, 9.086], [1.526, 3.075, 7.19], [8.261, 9.441, 5.459], [7.989, 5.256, 14.091], [1.726, 1.472, 7.125], [7.207, 7.91, 11.711], [0.224, 8.302, 13.994], [8.939, 3.014, 6.105], [4.393, 4.19, 7.132], [9.164, 0.213, 7.582], [5.529, 4.785, 6.074], [3.851, 3.582, 12.036], [5.599, 0.946, 6.288], [9.341, 0.075, 5.965], [10.11, 9.228, 15.135], [7.541, 5.536, 7.644], [2.897, 3.779, 6.527], [3.443, 2.228, 18.286], [0.413, 10.182, 5.703], [8.28, 0.438, 8.903], [10.259, 5.15, 9.952], [4.138, 5.215, 8.365], [7.196, 8.347, 6.091], [0.111, 6.59, 7.674], [7.411, 10.399, 12.33], [0.078, 0.336, 11.636], [9.882, 1.683, 11.188], [1.952, 8.541, 9.213], [3.112, 0.247, 16.297], [1.435, 9.415, 7.943], [3.192, 10.084, 6.054], [8.231, 4.339, 5.402], [5.578, 1.956, 12.714], [5.116, 2.912, 7.828], [6.744, 0.899, 8.618], [8.604, 6.898, 9.653], [7.1, 5.345, 6.084], [7.702, 2.66, 7.129], [7.386, 6.855, 8.587], [2.743, 9.615, 10.237], [7.171, 6.848, 5.404], [1.002, 4.125, 10.102], [4.356, 6.448, 9.345], [4.158, 1.976, 11.992], [8.611, 5.643, 12.535], [4.23, 10.278, 9.884], [6.983, 9.436, 11.159], [6.935, 0.39, 15.668], [1.708, 10.411, 6.686], [7.702, 8.119, 7.621], [9.097, 1.572, 5.314], [3.371, 5.119, 11.816], [4.116, 1.287, 10.511], [4.488, 10.1, 8.284], [6.295, 1.896, 7.426], [0.627, 7.869, 9.946], [8.763, 2.455, 12.127], [5.653, 8.899, 6.109], [4.717, 10.113, 6.674], [10.487, 3.394, 6.616], [2.033, 5.022, 10.94], [10.182, 6.625, 9.152], [3.158, 7.481, 8.967], [4.697, 5.938, 22.686], [0.875, 7.709, 17.109], [2.664, 1.61, 14.904], [6.136, 9.441, 21.16], [10.014, 9.312, 17.168], [3.528, 9.245, 18.263], [8.814, 9.469, 18.818], [7.472, 0.596, 18.54], [2.16, 7.794, 18.599], [1.034, 2.53, 18.897], [3.501, 7.736, 15.595], [6.769, 5.935, 19.012], [2.256, 5.94, 22.635], [0.886, 2.44, 21.154], [9.948, 9.439, 22.686], [5.021, 0.69, 20.868], [0.926, 2.287, 15.385], [10.481, 2.696, 17.136], [6.263, 9.493, 19.059], [10.27, 7.69, 20.872], [4.558, 9.078, 16.446], [5.022, 7.689, 20.873], [0.531, 0.606, 17.311], [10.272, 4.19, 20.87], [10.293, 5.948, 16.492], [2.256, 2.44, 22.628], [3.217, 5.814, 13.253], [8.802, 4.188, 22.263], [6.139, 2.439, 21.164], [7.699, 4.059, 18.543], [9.948, 5.939, 22.686], [7.407, 7.843, 18.535], [3.026, 1.238, 12.947], [5.022, 4.188, 20.872], [2.297, 0.687, 20.672], [9.468, 4.585, 17.814], [0.887, 5.94, 21.16], [2.256, 9.443, 22.633], [3.549, 4.187, 22.26], [7.507, 2.442, 22.642], [7.55, 4.185, 20.679], [8.068, 10.168, 16.619], [2.391, 4.171, 18.538], [5.05, 2.92, 17.189], [7.549, 0.695, 20.679], [8.704, 2.159, 17.99], [7.548, 7.689, 20.678], [4.697, 9.439, 22.684], [3.55, 0.688, 22.258], [1.058, 9.381, 19.046], [6.136, 5.938, 21.162], [6.333, 2.455, 19.041], [3.551, 7.688, 22.261], [7.506, 9.443, 22.633], [4.118, 2.828, 15.399], [2.299, 4.191, 20.674], [4.113, 4.712, 17.822], [8.801, 7.689, 22.262], [9.95, 2.438, 22.683], [10.27, 0.689, 20.868], [8.843, 7.371, 17.132], [1.479, 5.938, 19.073], [4.697, 2.437, 22.686], [6.037, 1.018, 16.936], [0.67, 6.819, 14.649], [2.304, 0.552, 18.325], [7.507, 5.94, 22.635], [7.547, 1.491, 14.733], [5.978, 7.761, 17.07], [2.299, 7.689, 20.678], [0.886, 9.44, 21.158], [8.802, 0.689, 22.263], [1.243, 4.44, 16.881], [9.939, 9.191, 11.018], [1.824, 10.282, 12.056], [6.57, 4.169, 16.96], [9.05, 4.295, 11.356], [7.254, 8.113, 15.584], [5.233, 3.526, 13.906], [7.64, 6.95, 14.219], [9.631, 8.119, 12.76], [7.358, 1.62, 12.93], [5.958, 9.719, 15.11], [1.686, 8.705, 13.376], [2.522, 7.178, 14.171], [5.576, 5.838, 17.35]]}, "structure_after_r2SCAN": {"cell_angstrom": [10.5, 10.5, 28.0], "elements": "Si O O O O O O O O O Si O Si O O Si Si Si O O O O Si O O O O O Si O O Si O O O Si Si O O O O O O O O Si O Si O O Si Si Si O Si Si Si Si O O Si O O Si O O O Si O O Si O O O Hf Hf Hf O O Hf Hf O O O O Hf O O O Hf O O Hf O O O Hf O O Hf Hf Hf O Hf O O O O Hf O Hf O O O Hf Hf O O O O Hf O Hf O Hf O O O O Hf O O O O O O O Hf O O O O Hf Hf O Li Li O Li Li Li O O Ga O O Ga Li", "tags": "10111111100010110000100100100100111111000100100010111111100011001100011121121111111122221112121212122121122122222111212221212212122211211121122211111111111111", "positions_angstrom": [[8.202, 7.192, 12.631], [1.604, 3.578, 8.723], [9.113, 1.548, 9.725], [0.47, 2.886, 11.004], [6.779, 4.198, 13.897], [8.064, 9.654, 9.919], [9.143, 4.946, 15.064], [4.353, 6.005, 10.889], [5.41, 9.543, 10.667], [5.848, 6.997, 9.086], [1.526, 3.075, 7.19], [8.261, 9.441, 5.459], [7.951, 5.194, 13.999], [1.726, 1.472, 7.125], [7.143, 7.901, 11.678], [0.174, 8.259, 13.908], [8.939, 3.014, 6.105], [4.393, 4.19, 7.132], [9.164, 0.213, 7.582], [5.529, 4.785, 6.074], [3.858, 3.574, 11.991], [5.599, 0.946, 6.288], [9.341, 0.075, 5.965], [10.057, 9.178, 15.054], [7.541, 5.536, 7.644], [2.897, 3.779, 6.527], [3.416, 2.186, 18.211], [0.413, 10.182, 5.703], [8.28, 0.438, 8.903], [10.237, 5.13, 9.937], [4.138, 5.215, 8.365], [7.196, 8.347, 6.091], [0.156, 6.616, 7.698], [7.4, 10.389, 12.318], [0.042, 0.315, 11.625], [9.869, 1.675, 11.18], [1.935, 8.522, 9.199], [3.081, 0.225, 16.197], [1.435, 9.415, 7.943], [3.192, 10.084, 6.054], [8.231, 4.339, 5.402], [5.546, 1.914, 12.68], [5.116, 2.912, 7.828], [6.744, 0.899, 8.618], [8.604, 6.893, 9.653], [7.1, 5.345, 6.084], [7.702, 2.66, 7.129], [7.386, 6.855, 8.587], [2.728, 9.606, 10.226], [7.171, 6.848, 5.404], [0.982, 4.111, 10.094], [4.352, 6.454, 9.329], [4.144, 1.962, 11.928], [8.549, 5.598, 12.443], [4.207, 10.271, 9.867], [6.958, 9.438, 11.142], [6.895, 0.346, 15.586], [1.708, 10.411, 6.686], [7.702, 8.119, 7.621], [9.097, 1.572, 5.314], [3.354, 5.104, 11.783], [4.104, 1.3, 10.442], [4.488, 10.1, 8.284], [6.295, 1.896, 7.426], [0.627, 7.861, 9.971], [8.745, 2.458, 12.102], [5.653, 8.899, 6.109], [4.717, 10.113, 6.674], [10.487, 3.394, 6.616], [2.0, 5.014, 10.943], [10.189, 6.622, 9.156], [3.158, 7.483, 8.954], [4.691, 5.892, 22.593], [0.835, 7.656, 17.03], [2.641, 1.588, 14.805], [6.13, 9.395, 21.066], [9.98, 9.258, 17.084], [3.503, 9.206, 18.165], [8.786, 9.423, 18.73], [7.439, 0.549, 18.447], [2.142, 7.75, 18.495], [1.006, 2.487, 18.793], [3.427, 7.711, 15.541], [6.731, 5.89, 18.921], [2.249, 5.894, 22.541], [0.88, 2.394, 21.061], [9.942, 9.394, 22.592], [5.015, 0.645, 20.775], [0.923, 2.252, 15.322], [10.436, 2.657, 17.041], [6.234, 9.452, 18.972], [10.264, 7.644, 20.778], [4.515, 9.049, 16.344], [5.016, 7.643, 20.779], [0.486, 0.554, 17.232], [10.265, 4.145, 20.777], [10.248, 5.901, 16.395], [2.249, 2.394, 22.534], [3.2, 5.767, 13.24], [8.796, 4.142, 22.17], [6.133, 2.394, 21.071], [7.66, 4.007, 18.446], [9.942, 5.893, 22.592], [7.366, 7.798, 18.43], [2.994, 1.217, 12.854], [5.015, 4.143, 20.778], [2.291, 0.642, 20.579], [9.422, 4.537, 17.724], [0.881, 5.895, 21.066], [2.25, 9.398, 22.539], [3.543, 4.141, 22.167], [7.5, 2.396, 22.548], [7.543, 4.139, 20.586], [8.007, 10.094, 16.544], [2.354, 4.131, 18.445], [5.003, 2.888, 17.096], [7.543, 0.649, 20.586], [8.664, 2.112, 17.907], [7.542, 7.644, 20.585], [4.69, 9.393, 22.59], [3.543, 0.642, 22.164], [1.049, 9.33, 18.954], [6.13, 5.892, 21.068], [6.3, 2.412, 18.952], [3.544, 7.642, 22.168], [7.5, 9.397, 22.539], [4.082, 2.804, 15.315], [2.293, 4.145, 20.58], [4.07, 4.676, 17.722], [8.795, 7.643, 22.168], [9.944, 2.392, 22.59], [10.264, 0.643, 20.774], [8.799, 7.319, 17.039], [1.449, 5.899, 18.987], [4.691, 2.391, 22.593], [5.994, 0.979, 16.848], [0.615, 6.776, 14.564], [2.272, 0.509, 18.217], [7.5, 5.895, 22.541], [7.549, 1.456, 14.694], [5.93, 7.724, 16.976], [2.293, 7.643, 20.584], [0.88, 9.394, 21.065], [8.796, 0.643, 22.169], [1.2, 4.406, 16.8], [9.909, 9.175, 10.974], [1.795, 10.258, 11.976], [6.536, 4.121, 16.87], [8.984, 4.265, 11.246], [7.204, 8.072, 15.491], [5.163, 3.546, 13.798], [7.596, 6.882, 14.147], [9.581, 8.064, 12.686], [7.337, 1.622, 12.896], [5.91, 9.693, 15.004], [1.641, 8.667, 13.306], [2.469, 7.143, 14.102], [5.542, 5.79, 17.236]]}, "run_times": ["melt and quench of 2 cells with the learned potential PET-MAD, 64 runs (158 atoms): 2,067 to 6,569 s each on 4 vCPUs (AMD EPYC, Intel Xeon).", "r²SCAN relaxation, 126 runs (158 atoms): 96 to 869 s each on 16 vCPUs (AMD EPYC, Intel Xeon).", "HSE06 single point, 4 runs (158 atoms): 362 to 880 s each on 16 vCPUs (AMD EPYC, Intel Xeon)."]}